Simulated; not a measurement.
{"formula": "Sc7C2Sb3", "space_group": "Cmmm", "property": "Mössbauer parameters", "of": {"nucleus": "121Sb"}, "method": {"name": "r²SCAN", "program": "dft", "known_error": "In our tests its isomer shifts missed 16 measured ones by 0.5 mm/s on average, and its quadrupole couplings missed 83 measured ones of various elements, three of them Sb's, by 10% in the median."}, "notes": ["The parameters are for atoms at rest. Velocities are for the γ ray of 37.13 keV. The coupling is eQVzz, for the ground level's tabulated quadrupole moment Q of −543 mb (Stone, IAEA, INDC(NDS)-0833, 2021). A site's number counts its element's sites in the structure's order.", "The hyperfine field rests on the calculated magnetic order, leaves out its orbital and dipolar parts, and isn't given as a value. At Sb in Pd₂MnSb it was 15% too large (Phys. Rev. C 13, OSTI 7362589).", "The isomer shift is against InSb, from the density at the nucleus by a straight line that is fitted to the measured shifts of 16 sites. In our tests that line put InSb itself at +0.47 mm/s, and not at zero. How well it ranks similar crystals hasn't been tested.", "Spin–orbit coupling is left out, which can move the gradients at and beside Sb. In our tests it moved some heavy elements' by next to nothing, and Bi's in Bi₂Se₃ by over half.", "The gradients are those of the magnetic state, whose order, uneven filling of the orbitals or slight distortion can give a site a gradient or an asymmetry that the structure's symmetry forbids.", "The remaining notes are on the crystal's structure and ground state.", "r²SCAN can give a metal moments that are too large, or that the real one lacks, and can choose the wrong order."], "caution": "Some of these results are doubtful; see the notes after them.", "structure": {"cell": {"a": 4.497, "b": 23.415, "c": 4.443}, "sites": [["Sc", "2a", 0, 0, 0], ["Sc", "4i", 0, 0.197, 0], ["Sc", "4i", 0, 0.4036, 0], ["Sc", "4j", 0, 0.0972, 0.5], ["C", "4i", 0, 0.0967, 0], ["Sb", "2c", 0.5, 0, 0.5], ["Sb", "4j", 0, 0.3132, 0.5]], "relaxed_in": "r²SCAN", "starting_structure": "a calculated one from the Alexandria database"}, "values": {"sites": {"Sb1": {"isomer_shift_mm_per_s": 2.1, "quadrupole_coupling_mm_per_s": -0.72, "Vzz_1e21_V_per_m2": 1.65, "asymmetry": 0.67, "Vzz_axis": "along a", "contact_hyperfine_field_T": null}, "Sb2": {"isomer_shift_mm_per_s": 1.23, "quadrupole_coupling_mm_per_s": 0.91, "Vzz_1e21_V_per_m2": -2.08, "asymmetry": 0.18, "Vzz_axis": "along a", "contact_hyperfine_field_T": null}}, "mean_isomer_shift_mm_per_s": 1.52}, "ground_state": {"method": "r²SCAN", "program": "dft", "energy_above_hull_meV_per_atom": 56, "magnetic_order": "antiferromagnetic"}, "notes_on_the_results": {"notes": ["At Sb1, a coarser mesh of k-points changes the quadrupole coupling by 0.04 mm/s.", "At Sb1 the calculation gives a contact hyperfine field of zero.", "At Sb2 the calculation gives a contact hyperfine field of size 4.8 T.", "By Löwdin's projections, Sb1's valence shell holds 1.55 s and 4.03 p electrons, of which the p orbital along the axis of Vzz holds 1.34 electrons, and the two across it 1.35 each on average; Sb2's valence shell holds 1.61 s and 4.00 p electrons, of which the p orbital along the axis of Vzz holds 1.34 electrons, and the two across it 1.33 each on average. These counts move charge from anions to cations, so they compare only between sites with like neighbours, and to about 0.03 electron. In our tests an imbalance of under 0.2 electron followed the gradient poorly. In a few test crystals an s electron was worth about −19 mm/s of shift, and a p electron +1."]}, "run_times": {"this_property": ["r²SCAN single point with electric field gradients, 2 runs (24 atoms, spin-polarised): 69 s (216 k-points) and 2.2 min (392 k-points) on 16 vCPUs (AMD EPYC).", "r²SCAN single point (24 atoms, 216 k-points, spin-polarised): 65 s on 16 vCPUs (AMD EPYC).", "Together these used 71 vCPU-minutes."]}}